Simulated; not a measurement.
{"material": "Hf0.5Zr0.5O2 with uncompensated vacancies on 3.12% of the O sites, as a (001) film at +2% biaxial strain", "series": ["Hf0.5Zr0.5O2 with n uncompensated anion vacancies, in a cell of 32 formula units, as a (001) film at +2% strain: the number n changes", "Hf0.5Zr0.5O2 with 2 uncompensated anion vacancies, in a cell of 32 formula units, as a (001) film: the strain changes", "Fluorite oxides with 2 uncompensated anion vacancies, in a cell of 32 formula units, as a (001) film at +2% strain: the host changes"], "method": "Plane-wave PAW DFT in our DFT code, with static nuclei, in a neutral periodic cell of 32 formula units, Hf16Zr16O62. Structures were searched with the learned potential PET-MAD, which also proposed the steps, and relaxed on r²SCAN+rVV10's forces at the k-point (¼, ¼, ¼). Values in r²SCAN, PBEsol and LDA are each relaxed again in that functional, on its own lattice, and HSE06's are single points on the r²SCAN+rVV10 structures. Energies, gaps and charges are taken on four k-points that include Γ, after a search for lower electronic states, which also tries spin in the main method, and in the others if the gap is narrow. A gap is between the last filled and the first empty level there, a defect's included. The smooth cutoff is centred at 570 eV, or 510 eV in HSE06. The film is a bulk cell with no surfaces, whose plane is held at this strain from the same composition's stress-free polar phase (positive is tensile). It can stretch and shear out of that plane. The polar phase's long axis is a, its polar and spacer layers alternate along b, and its polar axis is c. Space groups are those of the pure oxides. Each phase was tested for a plateau by relaxing its atoms further, towards 0.001 eV/Å, and then its cell if they moved, and any fall of over 0.5 meV per formula unit was kept. The cations are in one fixed quasi-random arrangement. Coordinations are Hoppe's effective ones, with their weighted bond lengths. Uncompensated vacancies were put in one at a time, and r²SCAN+rVV10 tried each on every distinct site of each stress-free phase. The search for the tetragonal phase leans against forms in which Hf and Zr lose their eighth bond, and of two searches for a sevenfold phase, one that keeps it whole is preferred to one that half collapses. Each rival phase is clamped to the same plane, in the lowest of the orientations that fit it best. The polar phase has the film's named orientation, and is listed again in its own lowest one, which is the fair match for its rivals. Lattices are in the first one's axes. The orientations that are tried follow the pure phase's shape and symmetry, so with dopants or vacancies an untried one can lie lower. The other methods keep the main one's orientations, which needn't be their lowest, as the functionals differ in how far they favour a denser one. A phase that wasn't found may last in an orientation that fits less well. Two cells' levels are lined up by the mean electrostatic potential at their O atoms. There is no vibrational, surface or interface energy.", "known_errors": ["The checks against measurements give mean differences, for r²SCAN+rVV10 unless another method is named. Our marks were set beforehand. A value's is in brackets, and changes between compositions or stresses have to be within 50% of their size, with 80% going the right way.", "The polar phase's lattice constants, against measured ones of HfO2 with Ce, Y or Zr and of ZrO2: 0.6% off on 16 values (mark 1%). This met our marks.", "The HSE06 gap, against a film of Hf0.5Zr0.5O2: 6% too high on 1 value (mark 10%). This met our marks.", "The tetragonal phase's energy over the monoclinic's at 0 K, against the heats of that change in hot HfO2 and ZrO2: 28% too high on 2 values (mark 30%); the change is 98% off. This missed our marks.", "Whether the dopants with which one lab found a high remanent polarisation (Y, La, Sr, Ba, Nd, Sm and Er) favour polar over monoclinic HfO2, at 6.25%, more than those with a low one (Al, Ga, In, Mg, Co and Ni): 42 of 42 pairs go the right way. This met our marks. The order within either group wasn't tested.", "Which way HfO2's phases move with more Y, Sr, Ba, Mg or Ce, against experiment: 5 of 6 go the right way. This met our marks. The wrong one is Mg's.", "Other dopants weren't checked, nor the effects of vacancies or strain.", "VASP's r²SCAN+rVV10 differs by 6% on 23 energies (of 36 meV per formula unit on average).", "In undoped crystals, on 33 energies (of 47 meV per formula unit on average), the differences from the RPA are 6% for r²SCAN+rVV10, 33% for r²SCAN, 13% for PBEsol, 35% for LDA and 50% for HSE06.", "A doped cell's stress-free phases are searched twice, the second time harder. So a lower form may remain.", "Another quasi-random arrangement of the dopants changed 84 energies between phases by 24% on average, and 28 meV per formula unit at most."], "energy_over_the_polar_phase_meV_per_formula_unit": {"monoclinic (P2₁/c)": {"r²SCAN+rVV10": -58.2, "r²SCAN": -75.6, "PBEsol": -71.9, "LDA": -60.5, "HSE06": -85.6, "methods_agree_on_the_sign": "yes"}, "antipolar orthorhombic (Pbca)": {"r²SCAN+rVV10": -21.4, "r²SCAN": -16.2, "PBEsol": -19.2, "LDA": -21.6, "HSE06": -12.7, "methods_agree_on_the_sign": "yes"}, "best-oriented polar": {"r²SCAN+rVV10": -6.8, "r²SCAN": -7.6, "PBEsol": -5.6, "LDA": -4.0, "HSE06": -7.9, "methods_agree_on_the_sign": "yes"}}, "lowest_of_these": {"r²SCAN+rVV10": "monoclinic", "r²SCAN": "monoclinic", "PBEsol": "monoclinic", "LDA": "monoclinic", "HSE06": "monoclinic", "note": "In r²SCAN+rVV10 a cell that isn't counted as its phase lies lower still: the tetragonal start's end."}, "changes": {"from": "Hf0.5Zr0.5O2 with uncompensated vacancies on 3.12% of the O sites, as a (001) film at 0% biaxial strain", "the monoclinic (P2₁/c) phase's energy over that of the polar phase in the film's named orientation, in meV per formula unit": {"r²SCAN+rVV10": -32.6, "r²SCAN": -36.4, "PBEsol": -33.0, "LDA": -31.9, "HSE06": -39.7, "methods_agree_on_the_sign": "yes"}, "the antipolar orthorhombic (Pbca) phase's energy over that of the polar phase in the film's named orientation, in meV per formula unit": {"r²SCAN+rVV10": -2.7, "r²SCAN": -1.1, "PBEsol": -2.9, "LDA": -3.4, "HSE06": -0.1, "methods_agree_on_the_sign": "too close to tell"}, "the best-oriented polar phase's energy over that of the polar phase in the film's named orientation, in meV per formula unit": {"r²SCAN+rVV10": -6.8, "r²SCAN": -7.6, "PBEsol": -5.6, "LDA": -4.0, "HSE06": -8.0, "methods_agree_on_the_sign": "yes"}, "the polar phase's gap, in eV": {"r²SCAN+rVV10": -0.07, "r²SCAN": -0.08, "PBEsol": -0.06, "LDA": -0.06, "HSE06": -0.1, "methods_agree_on_the_sign": "yes"}, "the polar phase's last filled and first empty levels, in eV": {"HSE06": [0.03, -0.07]}}, "phases": {"polar orthorhombic (Pca2₁)": {"search": "PET-MAD relaxed 1 start, of which 1 kept this phase, and r²SCAN+rVV10 refined 2.", "r²SCAN+rVV10": {"a_b_c_A": [5.352, 5.142, 4.981], "angles_deg": [89.9, 90.1, 90.0], "volume_per_cation_site_A3": 34.27, "by_element": {"Hf": {"coordination": 6.6, "bond_A": 2.145, "bader_charge_e": 2.72}, "Zr": {"coordination": 6.3, "bond_A": 2.154, "bader_charge_e": 2.56}, "O": {"coordination": 3.4, "bond_A": 2.149, "bader_charge_e": -1.36}}, "mean_anion_shifts_from_fluorite_A": {"tetragonal_along_a": 0.385, "polar_along_c": 0.29, "antipolar_along_c": 0.29}, "mean_stress_in_the_plane_GPa": 8.4, "rms_shift_from_the_pure_phase_A": 0.04}, "r²SCAN": {"a_b_c_A": [5.366, 5.154, 5.002], "angles_deg": [89.9, 90.1, 90.0]}, "PBEsol": {"a_b_c_A": [5.343, 5.136, 4.972]}, "LDA": {"a_b_c_A": [5.299, 5.098, 4.922], "angles_deg": [89.9, 90.1, 90.0]}, "gap_eV": {"r²SCAN+rVV10": 1.66, "r²SCAN": 1.64, "PBEsol": 1.35, "LDA": 1.33, "HSE06": 2.27}, "lowest_sites_found": [{"what": "anion vacancy", "bonded_sites": ["Zr", "Zr", "Zr", "Zr"], "nearest_vacancy_A": 3.5}, {"what": "anion vacancy", "bonded_sites": ["Hf", "Zr", "Zr", "Zr"], "nearest_vacancy_A": 3.5}]}, "monoclinic (P2₁/c)": {"search": "PET-MAD relaxed 2 starts, of which 2 kept this phase, and r²SCAN+rVV10 refined 3.", "r²SCAN+rVV10": {"a_b_c_A": [5.352, 5.142, 5.126], "angles_deg": [89.9, 99.5, 90.0], "volume_per_cation_site_A3": 34.79, "by_element": {"Hf": {"coordination": 6.7, "bond_A": 2.126, "bader_charge_e": 2.72}, "Zr": {"coordination": 6.3, "bond_A": 2.136, "bader_charge_e": 2.53}, "O": {"coordination": 3.4, "bond_A": 2.133, "bader_charge_e": -1.35}}, "mean_stress_in_the_plane_GPa": 0.3}, "r²SCAN": {"a_b_c_A": [5.366, 5.154, 5.141], "angles_deg": [89.9, 99.5, 90.0]}, "PBEsol": {"a_b_c_A": [5.343, 5.136, 5.122], "angles_deg": [89.9, 99.8, 90.0]}, "LDA": {"a_b_c_A": [5.299, 5.098, 5.08], "angles_deg": [89.9, 99.8, 90.0]}, "gap_eV": {"r²SCAN+rVV10": 1.17, "r²SCAN": 1.17, "PBEsol": 0.84, "LDA": 0.75, "HSE06": 1.74}, "last_filled_and_first_empty_levels'_shifts_from_the_polar_phase_eV": {"HSE06": [0.53, 0.01]}, "lowest_sites_found": [{"what": "anion vacancy", "bonded_sites": ["Zr", "Zr", "Zr", "Zr"], "nearest_vacancy_A": 2.5}, {"what": "anion vacancy", "bonded_sites": ["Zr", "Zr", "Zr"], "nearest_vacancy_A": 2.5}]}, "antipolar orthorhombic (Pbca)": {"search": "PET-MAD relaxed 2 starts, of which 2 kept this phase, and r²SCAN+rVV10 refined 3.", "r²SCAN+rVV10": {"a_b_c_A": [5.352, 5.142, 4.927], "angles_deg": [89.9, 90.0, 90.0], "volume_per_cation_site_A3": 33.9, "by_element": {"Hf": {"coordination": 6.8, "bond_A": 2.148, "bader_charge_e": 2.72}, "Zr": {"coordination": 6.4, "bond_A": 2.157, "bader_charge_e": 2.54}, "O": {"coordination": 3.4, "bond_A": 2.15, "bader_charge_e": -1.36}}, "mean_stress_in_the_plane_GPa": 7.9}, "r²SCAN": {"a_b_c_A": [5.366, 5.154, 4.943], "angles_deg": [89.9, 90.0, 90.0]}, "PBEsol": {"a_b_c_A": [5.343, 5.136, 4.92]}, "LDA": {"a_b_c_A": [5.299, 5.098, 4.878]}, "gap_eV": {"r²SCAN+rVV10": 1.65, "r²SCAN": 1.64, "PBEsol": 1.28, "LDA": 1.23, "HSE06": 2.27}, "last_filled_and_first_empty_levels'_shifts_from_the_polar_phase_eV": {"HSE06": [-0.04, -0.03]}, "lowest_sites_found": [{"what": "anion vacancy", "bonded_sites": ["Zr", "Zr", "Zr", "Zr"], "nearest_vacancy_A": 3.7}, {"what": "anion vacancy", "bonded_sites": ["Hf", "Zr", "Zr", "Zr"], "nearest_vacancy_A": 3.7}]}, "tetragonal (P4₂/nmc)": {"search": "PET-MAD relaxed 1 start, of which 0 kept this phase, and r²SCAN+rVV10 refined 1.", "not_found": "In r²SCAN+rVV10 it relaxed to a structure nearer to the monoclinic phase. It ended 0.05 Å rms from the pure monoclinic phase, with 0 atoms over 0.7 Å from its sites, and 8% of the way to the tetragonal phase. That end lies at -64.8 meV per formula unit from the polar phase."}, "best-oriented polar": {"search": "PET-MAD relaxed 2 starts, of which 2 kept this phase, and r²SCAN+rVV10 refined 3.", "r²SCAN+rVV10": {"a_b_c_A": [5.352, 5.142, 4.972], "angles_deg": [89.9, 89.9, 90.0], "volume_per_cation_site_A3": 34.21, "by_element": {"Hf": {"coordination": 6.6, "bond_A": 2.142, "bader_charge_e": 2.71}, "Zr": {"coordination": 6.3, "bond_A": 2.15, "bader_charge_e": 2.56}, "O": {"coordination": 3.4, "bond_A": 2.145, "bader_charge_e": -1.36}}, "mean_stress_in_the_plane_GPa": 6.9}, "r²SCAN": {"a_b_c_A": [5.366, 5.154, 4.989], "angles_deg": [89.9, 89.8, 90.0]}, "PBEsol": {"a_b_c_A": [5.343, 5.136, 4.964], "angles_deg": [89.9, 89.8, 90.0]}, "LDA": {"a_b_c_A": [5.299, 5.098, 4.92], "angles_deg": [89.9, 89.9, 90.0]}, "gap_eV": {"r²SCAN+rVV10": 1.65, "r²SCAN": 1.62, "PBEsol": 1.32, "LDA": 1.27, "HSE06": 2.27}, "last_filled_and_first_empty_levels'_shifts_from_the_polar_phase_eV": {"HSE06": [0.01, 0.01]}}, "non-polar orthorhombic (Pbcn)": {"not_found": "It wasn't found without stress, so it wasn't tried as a film."}}, "r²SCAN+rVV10_structure_of_the_polar_phase": {"cell_A": [[10.705, 0.0, 0.0], [0.0, 10.283, 0.0], [-0.018, 0.013, 9.963]], "fractional_positions": {"Hf": "0.0151 0.0068 0.9997; 0.0157 0.0094 0.4996; 0.9829 0.2412 0.7494; 0.0159 0.5082 0.4992; 0.9842 0.7433 0.2493; 0.2658 0.2438 0.5005; 0.2670 0.7427 0.5002; 0.4840 0.2431 0.2516; 0.4829 0.2412 0.7512; 0.5157 0.5077 0.0024; 0.5161 0.5078 0.4999; 0.4851 0.7409 0.2510; 0.7344 0.0074 0.7502; 0.7661 0.2397 0.0009; 0.7650 0.2415 0.4997; 0.7681 0.7420 0.9984", "Zr": "0.9845 0.2436 0.2500; 0.0126 0.5080 0.9942; 0.9875 0.7406 0.7455; 0.2349 0.0081 0.2514; 0.2331 0.0091 0.7479; 0.2646 0.2429 0.9999; 0.2334 0.5089 0.2477; 0.2334 0.5067 0.7510; 0.2670 0.7454 0.0007; 0.5161 0.0085 0.0015; 0.5158 0.0086 0.4996; 0.4847 0.7427 0.7504; 0.7354 0.0068 0.2510; 0.7345 0.5075 0.2509; 0.7306 0.5027 0.7524; 0.7681 0.7432 0.5027", "O": "0.1368 0.1404 0.1243; 0.1139 0.1434 0.3756; 0.1345 0.1463 0.6241; 0.1114 0.1429 0.8745; 0.0668 0.4100 0.1829; 0.1827 0.4123 0.4346; 0.0600 0.4125 0.6823; 0.1820 0.4124 0.9323; 0.1341 0.6430 0.1168; 0.1144 0.6454 0.3748; 0.1345 0.6458 0.6317; 0.0665 0.9079 0.1800; 0.1837 0.9104 0.4332; 0.0652 0.9136 0.6792; 0.1816 0.9092 0.9284; 0.3878 0.1100 0.1257; 0.3635 0.1104 0.3751; 0.3862 0.1087 0.6247; 0.3629 0.1091 0.8751; 0.3165 0.3414 0.1813; 0.4317 0.3426 0.4303; 0.3136 0.3366 0.6820; 0.4326 0.3433 0.9292; 0.3878 0.6081 0.1250; 0.3636 0.6087 0.3748; 0.3879 0.6088 0.6235; 0.3587 0.6106 0.8747; 0.3173 0.8406 0.1834; 0.4331 0.8402 0.4308; 0.3162 0.8415 0.6792; 0.4345 0.8425 0.9299; 0.6371 0.1431 0.1262; 0.6131 0.1452 0.3757; 0.6367 0.1428 0.6261; 0.6140 0.1426 0.8753; 0.5653 0.4101 0.1813; 0.6815 0.4082 0.4312; 0.5625 0.4075 0.6801; 0.6824 0.4078 0.9351; 0.6367 0.6433 0.1250; 0.6128 0.6423 0.3753; 0.6413 0.6377 0.6249; 0.6120 0.6408 0.8765; 0.5659 0.9091 0.1830; 0.6846 0.9131 0.4335; 0.5675 0.9091 0.6811; 0.6846 0.9082 0.9308; 0.8871 0.1071 0.1239; 0.8635 0.1095 0.3754; 0.8854 0.1069 0.6245; 0.8630 0.1054 0.8743; 0.8153 0.3401 0.1799; 0.9319 0.3421 0.4318; 0.8154 0.3398 0.6791; 0.9314 0.3371 0.9294; 0.8849 0.6084 0.1257; 0.8666 0.6044 0.3846; 0.8668 0.6071 0.8665; 0.8154 0.8384 0.1812; 0.9338 0.8443 0.4265; 0.8165 0.8392 0.6835; 0.9342 0.8385 0.9357"}}, "run_times": ["one phase's search with PET-MAD, and its r²SCAN+rVV10 relaxations in our DFT code, 5 runs (96 atoms): 59 to 85 s each on 4 vCPUs (AMD EPYC).", "r²SCAN+rVV10 single points in our DFT code with a vacancy on each distinct site, and relaxations with steps from PET-MAD, 5 runs (94 to 95 atoms): 2,392 to 3,809 s each on 4 vCPUs (AMD EPYC).", "r²SCAN+rVV10 single points in our DFT code with a vacancy on each distinct site, and relaxations with steps from PET-MAD, 4 runs (94 to 95 atoms): 1,401 to 2,154 s each on 8 vCPUs (AMD EPYC).", "tighter r²SCAN+rVV10 relaxations of the phases in our DFT code, 5 runs (94 atoms): 64 to 163 s each on 8 vCPUs (AMD EPYC 9755, Intel Xeon).", "one phase's r²SCAN+rVV10 relaxations in our DFT code as a clamped film, with starts and steps from PET-MAD, 5 runs (94 atoms): 561 to 1,356 s each on 8 vCPUs (AMD EPYC 9755, Intel Xeon).", "r²SCAN+rVV10 single points in our DFT code, with a search for lower electronic states and Bader charges (94 atoms): 4,821 s on 8 vCPUs (AMD EPYC 9755).", "the phases, bands and saddle relaxed again in r²SCAN, in our DFT code, with steps from PET-MAD (94 atoms): 23,371 s on 8 vCPUs (AMD EPYC 9755).", "tighter r²SCAN relaxations of the phases in our DFT code (94 atoms): 280 s on 8 vCPUs (AMD EPYC 9755).", "r²SCAN single points in our DFT code, with a search for lower electronic states (94 atoms): 1,663 s on 8 vCPUs (AMD EPYC 9755).", "the phases, bands and saddle relaxed again in PBEsol, in our DFT code, with steps from PET-MAD (94 atoms): 14,579 s on 8 vCPUs (AMD EPYC 9755).", "tighter PBEsol relaxations of the phases in our DFT code (94 atoms): 181 s on 8 vCPUs (AMD EPYC 9755).", "PBEsol single points in our DFT code, with a search for lower electronic states (94 atoms): 207 s on 8 vCPUs (AMD EPYC 9755).", "the phases, bands and saddle relaxed again in LDA, in our DFT code, with steps from PET-MAD (94 atoms): 11,149 s on 8 vCPUs (AMD EPYC 9755).", "tighter LDA relaxations of the phases in our DFT code (94 atoms): 177 s on 8 vCPUs (AMD EPYC 9755).", "LDA single points in our DFT code, with a search for lower electronic states (94 atoms): 269 s on 8 vCPUs (AMD EPYC 9755).", "HSE06 single points in our DFT code, with a search for lower electronic states (94 atoms): 220 s on one H100."]}